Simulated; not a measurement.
{"formula": "KCaCuF6", "space_group": "Imma", "property": "refractive index and optical absorption", "method": {"name": "r²SCAN by independent particles, moved to HSE06's gap, without excitons, local fields, phonons or spin–orbit coupling", "program": "dft", "known_error": "We have no test on magnets, and in our tests on 54 other crystals with direct gaps over 1.2 eV, it missed the refractive index measured below the gap by 3% on average."}, "notes": ["The onsets share the error of HSE06's gap. In our tests on 44 magnetic insulators of 3d metals, HSE06 missed the measured gap, mostly an edge of absorption, by 0.7 eV on average, and was usually too wide.", "Coordinates of k are in the reciprocal axes of the conventional cell.", "The remaining notes are on the crystal's structure and ground state.", "r²SCAN can choose the wrong magnetic order, or give one to a crystal that really has none."], "caution": "Some of these results are doubtful; see the notes after them.", "values": {"refractive_index_at_long_wavelengths": 1.58, "electronic_permittivity": 2.48, "refractive_index_at_589_nm": 1.62, "refractive_index_at_589_nm_by_polarisation": {"along a": 1.61, "along b": 1.6, "along c": 1.65}, "birefringence_at_long_wavelengths": 0.038, "birefringence_at_589_nm": 0.048, "abbe_number": 15, "onset_of_direct_absorption_at_1_per_μm_eV": 3.48, "onset_above_band_gap_eV": 0.01, "onset_of_direct_absorption_at_10_per_μm_eV": 3.56, "direct_absorption_at_589_nm_per_μm": 0, "efficiency_of_an_ideal_solar_cell_0.5_μm_thick_by_direct_absorption_percent": 1.1}, "structure": {"cell": {"a": 7.473, "b": 7.163, "c": 9.757}, "sites": [["K", "4e", 0, 0.25, 0.6542], ["Ca", "4c", 0.25, 0.25, 0.25], ["Cu", "4a", 0, 0, 0], ["F", "4e", 0, 0.25, 0.0625], ["F", "4e", 0, 0.25, 0.3692], ["F", "16j", 0.1764, 0.0338, 0.8666]], "relaxed_in": "r²SCAN", "starting_structure": "a calculated one from the Alexandria database"}, "ground_state": {"method": "r²SCAN", "program": "dft", "energy_above_hull_meV_per_atom": 26, "magnetic_order": "antiferromagnetic"}, "notes_on_the_results": {"notes": ["Every transition is moved up by 2.09 eV, which makes the least direct gap 3.48 eV, as in HSE06. That is also its band gap, to within 0.02 eV.", "The transition across r²SCAN's least direct gap, at the zone-boundary point k = (0.5, 0.5, 0), is weak: its Kane energy 2|p|²/m is 0.09 eV, as a mean over polarisations (0.00 along a, 0.00 along b and 0.26 along c). No transition at that point up to 3.0 eV higher has a mean Kane energy of 1 eV. But absorption is strong just above that gap, so the transition across the least direct gap doesn't describe the edge.", "Some polarisation reaches 1 per μm at 3.48 eV, but from 3.80 to 4.12 eV none does, and only at 4.17 eV do they all. By axis, it is first reached at 3.51 eV along a, 4.12 eV along b and 3.48 eV along c. In between, the strongest absorption falls back to 0.00 per μm, at 3.98 eV.", "Up to 10 eV, the mean ε₂, smoothed by 0.1 eV, has 6 peaks, of which the lowest in energy and the most prominent are 0.81 at 3.6 eV, 3.4 at 4.3 eV, 1.6 at 5.2 eV and 2.2 at 6.5 eV.", "The shift exceeds the gap that it corrects, so the strength of the absorption near the edge is uncertain. Where that absorption is strong, the index is uncertain too, even at long wavelengths. In a magnet one shift for all transitions is crude, and those within an ion's own shell, which colour many such crystals, are missing.", "A weaker band lies below the main absorption, and the onset at 1 per μm may be either's.", "The remaining notes are on the crystal's structure and ground state.", "Without a U, the gap in r²SCAN of a compound with moments on an open d shell can be several times too narrow."]}, "run_times": {"this_property": ["HSE06 single point with band energies (18 atoms, 3×3×3 k-mesh, bands at 7 k-points, spin-polarised): 66 s on 16 vCPUs (Intel Xeon).", "r²SCAN single point with independent-particle optics (18 atoms, 144 k-points, 72-point k-mesh for the optics, 146 bands, k·p interpolation between the k-points, spin-polarised): 57 s on 16 vCPUs (Intel Xeon).", "r²SCAN single point with independent-particle optics (18 atoms, 144 k-points, 1 k-point for the optics, 34 empty bands, spin-polarised): 53 s on 16 vCPUs (Intel Xeon).", "Together these used 47 vCPU-minutes."]}}